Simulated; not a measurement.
{"formula": "CoSbF5", "space_group": "C2/c", "property": "altermagnetism and spin splitting", "method": {"name": "r²SCAN+U (U = 2.3 eV on Co)", "program": "dft", "known_error": "Its classing of a given order agreed with a second analysis for all 137 antiferromagnets in our tests, and r²SCAN overstated the largest splitting by 40% in the one metal that we set against photoemission (Yang et al., arXiv:2405.12575)."}, "notes": ["These values belong to the calculated collinear order, which may well not be the real one, and another order would have others.", "In the calculated order, spins are opposed in all of the Co–Co pairs at 3.71 Å and in none at 5.05 Å. The real crystal's pattern can be another.", "The remaining notes are on the crystal's structure and ground state.", "In our tests on five chlorides and bromides, the gap in r²SCAN with a U was up to 1.5 eV too narrow. We have tested no fluoride, whose gap may be several eV too narrow.", "r²SCAN+U can choose the wrong magnetic order, or give one to a crystal that really has none."], "caution": "Some of these results are doubtful; see the notes after them.", "structure": {"cell": {"a": 6.971, "b": 7.317, "c": 7.425, "beta": 98.25}, "sites": [["Co", "4a", 0, 0, 0], ["Sb", "4e", 0, 0.455, 0.25], ["F", "4e", 0, 0.9097, 0.25], ["F", "8f", 0.1166, 0.25, 0.1313], ["F", "8f", 0.2137, 0.4264, 0.4847]], "relaxed_in": "r²SCAN+U (U = 2.3 eV on Co)", "starting_structure": "a calculated one from the Alexandria database"}, "values": {"is_altermagnet": true, "largest_spin_moment_within_a_sphere_μB": 2.61, "wave_type": "d", "mean_splitting_in_the_top_1_eV_of_filled_states_eV": 0.042, "mean_splitting_in_the_bottom_1_eV_of_empty_states_eV": 0.042, "largest_splitting_in_those_filled_states_eV": 0.256, "is_clearly_below_other_sorts_of_order": false, "best_other_order_less_best_altermagnet_meV_per_magnetic_atom": 0.1}, "ground_state": {"method": "r²SCAN+U", "program": "dft", "energy_above_hull_meV_per_atom": 68, "magnetic_order": "antiferromagnetic"}, "notes_on_the_results": {"notes": ["It is an altermagnet, of d-wave type. No translation or inversion takes one spin's atoms to the other's, but a twofold rotation does. So the two spins' bands are split, with a sign that changes across two surfaces through Γ. Of the orders that were searched, the best that isn't an altermagnet lies within 0.5 meV per Co of it, which is too close to rank. That compares the best order of each sort on the structure and k-points of the search's rougher runs, and so leaves out what each gains by relaxing. An order that alternates from cell to cell is no altermagnet. For each of the 5 distinct ways to double the cell, the one that is most like this order was also run, with no atom moved from this order's own relaxed structure. The lowest of those, which alternates across the (110) planes, lies within 0.5 meV per Co of it, which is too close to rank. The energy that is given for the best other order counts the lowest of the doubled cells too.", "The splittings leave out spin–orbit coupling, and are between each band and the same band of the other spin at its k-point. A mean splitting is over a mesh of 1,009 k-points that is skewed to keep off the planes where symmetry allows no splitting. The largest splitting found in the top 1 eV of the filled states is 0.26 eV, between −1.20 and −0.94 eV from the valence top, at a point near k = (0.02, 0.39, 0.28). Bands are paired in order of energy, which understates a splitting where they cross. Here k is in the reciprocal axes of the conventional cell."]}, "run_times": {"this_property": ["r²SCAN+U single point with band energies, 2 runs (14 atoms, 225 k-points, bands at 252 k-points, spin-polarised): 35 to 37 s each on 16 vCPUs (AMD EPYC).", "r²SCAN+U single point, 6 runs (spin-polarised): from 11 s (14 atoms, 128 k-points) to 43 s (28 atoms, 64 k-points) on 16 vCPUs (AMD EPYC), summing to 2.2 min.", "Together these used 54 vCPU-minutes."]}}